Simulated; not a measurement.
{"formula": "Cs3NiH5", "space_group": "P4/mbm", "property": "electric field gradients and quadrupole couplings", "method": {"name": "r²SCAN", "program": "our DFT code", "known_error": "In our tests on 74 crystals, 83 quadrupole couplings of various elements lay typically 10% from the measured ones, and within 25% four times in five, though small ones can be far off."}, "notes": ["The gradients are for atoms at rest. Vzz is the tensor's principal value of largest size. A coupling is the size of eQVzz/h, for the isotope's tabulated quadrupole moment Q (Stone, IAEA, INDC(NDS)-0833, 2021). A site's number counts its element's sites in the structure's order.", "The gradient at Ni is less sure than the known error says. In our repeats of gradients over 0.3 × 10²¹ V/m² that passed our other checks, our DFT code's and VASP's sizes differed by over a quarter at 17 of 48 sites of Ni and 12 of 44 of Ir, against 4% of all others.", "Our tests had no ²H.", "The remaining notes are on the crystal's structure and ground state.", "The gap in r²SCAN is typically 20 to 30% too narrow, by our tests."], "structure": {"cell": {"a": 8.05, "c": 6.176}, "sites": [["Cs", "2a", 0, 0, 0], ["Cs", "4h", 0.1817, 0.6817, 0.5], ["Ni", "2d", 0, 0.5, 0], ["H", "2b", 0, 0, 0.5], ["H", "8k", 0.4042, 0.9042, 0.1739]], "relaxed_in": "r²SCAN", "starting_structure": "a guess, made by putting other elements into a known structure and scaling its cell"}, "values": {"sites": {"Cs1": {"Vzz_1e21_V_per_m2": -3.73, "asymmetry": 0.0, "Vzz_axis": "along c (towards a neighbouring H)", "isotope": "133Cs", "quadrupole_coupling_size_MHz": 0.309, "highest_NQR_line_MHz": 0.066}, "Cs2": {"Vzz_1e21_V_per_m2": -4.69, "asymmetry": 0.28, "Vzz_axis": "at right angles to c", "isotope": "133Cs", "quadrupole_coupling_size_MHz": 0.389, "highest_NQR_line_MHz": 0.083}, "Ni": {"Vzz_1e21_V_per_m2": 0.67, "asymmetry": 0.28, "isotope": "61Ni", "quadrupole_coupling_size_MHz": 2.63, "highest_NQR_line_MHz": 1.33}, "H1": {"Vzz_1e21_V_per_m2": -0.029, "asymmetry": 0.0, "isotope": "2H", "quadrupole_coupling_size_MHz": 0.002, "highest_NQR_line_MHz": 0.0015}, "H2": {"Vzz_1e21_V_per_m2": 1.06, "asymmetry": 0.1, "isotope": "2H", "quadrupole_coupling_size_MHz": 0.073, "highest_NQR_line_MHz": 0.057}}}, "ground_state": {"method": "r²SCAN", "program": "our DFT code", "energy_above_hull_meV_per_atom": 13, "magnetic_order": "none"}, "run_times": {"this_property": ["Our DFT code, r²SCAN single point with electric field gradients (18 atoms, 96 k-points): 18 s on 4 vCPUs (Intel Xeon)."]}}